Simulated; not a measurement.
{"formula": "Y3Ga3Cr2O12", "space_group": "Ia-3d", "property": "band gap", "method": {"name": "HSE06, without phonons or spin–orbit coupling", "program": "dft", "known_error": "In our tests on 44 magnetic insulators of 3d metals, HSE06 missed the measured gap, mostly an edge of absorption, by 0.7 eV on average, and was usually too wide."}, "notes": ["Excitations within a partly filled d shell can absorb light far below this gap.", "The remaining notes are on the crystal's structure and ground state.", "r²SCAN+U can choose the wrong magnetic order, or give one to a crystal that really has none."], "caution": "The crystal's structure or ground state is in some doubt; see the notes after the results.", "structure": {"cell": {"a": 12.286}, "sites": [["Y", "24c", 0.125, 0, 0.25], ["Ga", "24d", 0.375, 0, 0.25], ["Cr", "16a", 0, 0, 0], ["O", "96h", 0.0276, 0.056, 0.6505]], "relaxed_in": "r²SCAN+U (U = 1 eV on Cr)", "starting_structure": "a calculated one from the Materials Project"}, "values": {"band_gap_eV": 4.84, "gap_type": "indirect", "valence_top_at": "H", "conduction_bottom_at": "Γ", "least_direct_gap_eV": 4.88, "least_direct_gap_at": "Γ", "sizes_of_the_largest_moments_within_atomic_spheres_μB": {"Cr": 2.49}}, "ground_state": {"method": "r²SCAN+U", "program": "dft", "energy_above_hull_meV_per_atom": 0, "band_gap_eV": 3.5, "magnetic_order": "antiferromagnetic", "kind_of_order_is_decided_in_this_method": false}, "notes_on_the_results": {"notes": ["The remaining notes are on the crystal's structure and ground state.", "The magnetic order is undecided, since the lowest states are too close to rank with confidence."]}, "run_times": {"this_property": ["HSE06 single point (80 atoms, 2×2×2 k-mesh, spin-polarised): 76 s on 32 vCPUs (Intel Xeon)."]}}